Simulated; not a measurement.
{"formula": "Ni3(PO4)2·8H2O", "space_group": "C2/m", "property": "dielectric response", "method": {"name": "r²SCAN+U+rVV10 (U = 2.4 eV on Ni) finite displacements for the vibrations and the Born charges, by forces and Berry phases, and HSE06 perturbation theory for the electronic permittivity, at 0 K, in its magnetic order", "program": "dft", "known_error": "In our tests of this method on magnetic insulators in which HSE06 gave a value, most of them with a U, the electronic permittivity was typically 5% from the measured one (12 crystals, whose mean errors reached 10%), and the static one typically 7% (15, many measured at room temperature, whose mean errors reached 21%), but no tested crystal was molecular or hydrogen-bonded or was made of layers or chains."}, "notes": ["Perturbation theory here doesn't take r²SCAN with spin, so the electronic permittivity is HSE06's, on the same structure.", "Harmonic stretches of bonds to H lie several per cent above the real ones.", "Any group that turns in the real crystal, and would add to the static permittivity, is held here in one orientation.", "The indices and the reflectance, at normal incidence, hold well below the gap and above the vibrations, and the polarisability is by Clausius and Mossotti's relation. A single permittivity is a mean over directions, and the single index and the reflectance follow from the mean electronic permittivity. The principal indices are listed lowest first, and the birefringence is their spread.", "Tensors have x along a and y in the plane of a and b, and a Born tensor is that of the atom at its site's listed position, with a row for each direction of the field. An element's sites are numbered in the structure's order.", "The listed frequencies are harmonic, at Γ and transverse, with each degenerate set given once. Stability away from Γ wasn't calculated.", "The remaining notes are on the crystal's structure and ground state.", "In our tests on oxides of divalent Mn or Ni, the gap in r²SCAN with a U was mostly too narrow, by up to 1.8 eV.", "r²SCAN+U+rVV10 can choose the wrong magnetic order, or give one to a crystal that really has none."], "structure": {"cell": {"a": 9.88, "b": 12.878, "c": 4.61, "beta": 104.67}, "sites": [["Ni", "2a", 0, 0, 0], ["Ni", "4g", 0, 0.3871, 0], ["H", "8j", 0.0365, 0.2162, 0.2765], ["H", "8j", 0.1248, 0.0824, 0.6389], ["H", "8j", 0.1287, 0.3018, 0.4839], ["H", "8j", 0.1887, 0.1298, 0.9592], ["P", "4i", 0.3141, 0, 0.3841], ["O", "4i", 0.1557, 0, 0.3818], ["O", "4i", 0.3967, 0, 0.7154], ["O", "8j", 0.0985, 0.1166, 0.8102], ["O", "8j", 0.1031, 0.2727, 0.2798], ["O", "8j", 0.1572, 0.3995, 0.7724]], "relaxed_in": "r²SCAN+U+rVV10 (U = 2.4 eV on Ni)", "starting_structure": "a measured one from the Crystallography Open Database"}, "values": {"static_permittivity": 5.51, "electronic_permittivity": 2.67, "ionic_permittivity": 2.84, "refractive_index": 1.64, "principal_refractive_indices": [1.612, 1.627, 1.666], "birefringence": 0.054, "reflectance_below_the_gap": 0.058, "electronic_polarisability_Å3_per_formula_unit": 24.3, "static_permittivity_tensor": [[5.36, 0, 0.22], [0, 5.25, 0], [0.22, 0, 5.93]], "electronic_permittivity_tensor": [[2.66, 0, 0.03], [0, 2.6, 0], [0.03, 0, 2.77]], "born_charges_e": [{"site": "Ni1", "mean": 1.97, "tensor": [[2.21, 0, 0.22], [0, 1.72, 0], [0.12, 0, 1.98]]}, {"site": "Ni2", "mean": 2.06, "tensor": [[1.94, 0, -0.15], [0, 1.9, 0], [-0.15, 0, 2.33]]}, {"site": "H1", "mean": 0.6, "tensor": [[0.59, 0.25, 0.07], [0.35, 0.86, 0.12], [0.08, 0.1, 0.35]]}, {"site": "H2", "mean": 0.69, "tensor": [[0.53, -0.31, -0.42], [-0.19, 0.59, 0.35], [-0.3, 0.39, 0.94]]}, {"site": "H3", "mean": 0.62, "tensor": [[0.38, 0, 0.09], [-0.04, 0.73, 0.43], [0.06, 0.36, 0.75]]}, {"site": "H4", "mean": 0.67, "tensor": [[0.77, -0.04, 0.48], [-0.14, 0.4, -0.11], [0.48, -0.05, 0.85]]}, {"site": "P", "mean": 3.44, "tensor": [[3.73, 0, 0.11], [0, 3.0, 0], [0.09, 0, 3.61]]}, {"site": "O1", "mean": -1.82, "tensor": [[-2.58, 0, 0.06], [0, -1.12, 0], [0, 0, -1.75]]}, {"site": "O2", "mean": -1.7, "tensor": [[-1.32, 0, -0.57], [0, -1.15, 0], [-0.54, 0, -2.62]]}, {"site": "O3", "mean": -1.26, "tensor": [[-1.23, 0.04, 0.02], [0.19, -1.18, 0.05], [-0.04, -0.04, -1.38]]}, {"site": "O4", "mean": -1.09, "tensor": [[-0.82, -0.03, -0.17], [-0.03, -1.4, -0.1], [-0.18, -0.04, -1.06]]}, {"site": "O5", "mean": -1.7, "tensor": [[-1.64, -0.29, 0.15], [-0.24, -1.74, 0.27], [0.16, 0.4, -1.73]]}], "infrared_active_frequencies_cm-1": [121, 132, 168, 185, 196, 205, 211, 237, 249, 249, 261, 268, 284, 290, 312, 316, 325, 353, 368, 384, 392, 477, 493, 535, 559, 575, 619, 652, 679, 714, 754, 779, 840, 887, 916, 919, 945, 946, 968, 1025, 1053, 1063, 1610, 1671, 1675, 1701, 3117, 3189, 3225, 3234, 3363, 3377, 3485, 3492], "permittivity_that_each_adds": [0.0, 0.05, 0.04, 0.06, 0.07, 0.02, 0.14, 0.06, 0.2, 0.09, 0.17, 0.0, 0.02, 0.17, 0.08, 0.0, 0.08, 0.09, 0.09, 0.07, 0.02, 0.0, 0.02, 0.05, 0.06, 0.17, 0.16, 0.03, 0.05, 0.04, 0.03, 0.14, 0.04, 0.0, 0.06, 0.02, 0.09, 0.01, 0.09, 0.06, 0.01, 0.03, 0.01, 0.0, 0.01, 0.0, 0.01, 0.04, 0.04, 0.0, 0.0, 0.01, 0.0, 0.02], "other_optical_frequencies_cm-1": [88, 142, 146, 169, 184, 199, 200, 213, 220, 242, 252, 259, 271, 277, 291, 299, 325, 331, 361, 376, 404, 462, 475, 559, 571, 574, 650, 664, 673, 733, 757, 817, 843, 908, 909, 927, 951, 980, 1010, 1032, 1038, 1083, 1605, 1652, 1683, 1707, 3114, 3185, 3215, 3239, 3357, 3368, 3489, 3506], "highest_polar_longitudinal_frequency_cm-1": 3528}, "measured": ["Measured: refractive index 1.68 (arupite, at 589 nm, greatest principal value).", "Measured: refractive index 1.632 (arupite, at 589 nm, least principal value)."], "ground_state": {"method": "r²SCAN+U+rVV10", "program": "dft", "energy_above_hull_meV_per_atom": 0, "magnetic_order": "antiferromagnetic"}, "notes_on_the_results": {"notes": ["Light that passes straight through the layers has indices of 1.627 and 1.666, which differ by 0.039.", "For a field straight across the layers the static permittivity is 5.25. Of the 2.84 that the ions add to the mean permittivity, 0.20 comes from the vibration at 249 cm⁻¹ (kinetic energy 56% O and 40% Ni). The lowest vibration that adds 0.1 or more is at 211 cm⁻¹ (69% O and 18% Ni), and adds 0.14. The polar vibrations' mean frequency, weighted by what each adds and taken over inverse squares, is 333 cm⁻¹. That leaves out those under 168 cm⁻¹, which together add only 0.06.", "The lowest optical vibration's kinetic energy is 69% O, 13% P and 12% Ni, and the highest one's 94% H.", "The structure's symmetry forbids piezoelectricity.", "For comparison, the crystal was relaxed again and calculated wholly in PBEsol, with a U of 6.2 eV on Ni, without dispersion forces. Its volume there is 1.2% larger. Its gap on the k-mesh is then 4.27 eV. That gives a mean electronic permittivity of 2.89 and a static one of 5.97, with the lowest vibration at 87 cm⁻¹. That relaxation, and any run in PBEsol with phonons or Berry phases, count in this record's times, but not in its values."]}, "run_times": {"this_property": ["r²SCAN+U+rVV10 finite-difference Γ-point phonons with their ground state (74 atoms, 18 k-points, spin-polarised): 24 min on 16 vCPUs (AMD EPYC).", "r²SCAN+U+rVV10 single point with Berry-phase polarisation, 61 runs (74 atoms, 3×3×3 k-mesh, spin-polarised): 18 to 72 s each on 16 vCPUs (AMD EPYC), summing to 50 min.", "HSE06 single point (74 atoms, 9 k-points, spin-polarised): 48 s on 16 vCPUs (AMD EPYC).", "HSE06 DFPT permittivity and Born charges with their ground state (74 atoms, 9 k-points, further k-points of its own for the field's response, spin-polarised): 6.1 min on 32 vCPUs (Intel Xeon).", "PBEsol+U single point (74 atoms, 18 k-points, spin-polarised): 11 s on 16 vCPUs (AMD EPYC).", "PBEsol+U relaxation, 2 runs (74 atoms, spin-polarised): 23 s (18 k-points, 9 steps) and 31 s (84 k-points, 2 steps) on 16 vCPUs (AMD EPYC).", "PBEsol+U single point with band energies, 2 runs (74 atoms, 84 k-points, spin-polarised): 42 s (bands at 30 k-points) and 78 s (bands at 61 k-points) on 16 vCPUs (AMD EPYC).", "PBEsol+U DFPT Γ-point phonons, permittivity and Born charges with their ground state (74 atoms, 18 k-points, further k-points of its own for the field's response, spin-polarised): 7.6 min on 16 vCPUs (AMD EPYC).", "Together these used 26 vCPU-hours."]}}